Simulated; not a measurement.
{"formula": "C10H10Cl4OTi2", "space_group": "P2_1/c", "property": "relaxed structure and formation energy", "method": {"name": "r²SCAN+rVV10", "program": "dft", "known_error": "On molecular and organic crystals with hydrogen in our tests, none with a Hubbard U, it put 14 formation energies 0.1 eV per atom below their measured enthalpies, and made volumes 5% too small, on average. Its competing phases and elements may have used any of our builds. Put on one zero, their energies agreed within 0.13 meV per atom in nine of ten, but about one magnetic run in fifty ended in another state."}, "notes": ["The hull is built from a list of measured and predicted phases of these elements, in the same method. Most of those were relaxed by a learned potential and then loosely by DFT, which in a few left the potential's cell as it was.", "In our tests the cohesive energies of 22 transition metals missed by 0.4 eV per atom on average, and a compound carries its elements' errors in proportion.", "The formation energy leaves out zero-point energy, which matters with so much hydrogen.", "The cohesive energy is relative to free atoms, and not to free molecules.", "An organic compound can lie far above the hull and still keep, since its bonds change only over high barriers.", "The groups are judged by their atoms' distances, and leave out bonds to metals.", "A label such as H1 counts that element's sites, in the structure's order.", "Our list of phases has no other structure of this formula, so none was compared.", "In a crystal of molecules, the gap in r²SCAN+rVV10 was typically 35 to 45% narrower than by G₀W₀ in our tests."], "structure": {"cell": {"a": 7.486, "b": 9.862, "c": 11.915, "beta": 126.6}, "sites": [["Ti", "4e", 0.1708, 0.138, 0.112], ["H", "4e", 0.0226, 0.174, 0.3738], ["H", "4e", 0.2264, 0.1245, 0.7968], ["H", "4e", 0.1732, 0.7491, 0.8548], ["H", "4e", 0.2991, 0.721, 0.6154], ["H", "4e", 0.3434, 0.0776, 0.6264], ["C", "4e", 0.0196, 0.1752, 0.4633], ["C", "4e", 0.0811, 0.7146, 0.8927], ["C", "4e", 0.1286, 0.148, 0.6866], ["C", "4e", 0.1495, 0.7292, 0.0309], ["C", "4e", 0.1907, 0.1238, 0.5978], ["O", "2a", 0, 0, 0], ["Cl", "4e", 0.3075, 0.0598, 0.3266], ["Cl", "4e", 0.4644, 0.3766, 0.6045]], "relaxed_in": "r²SCAN+rVV10", "before_relaxation": {"source": "a measured one from the Crystallography Open Database", "space_group": "P2_1/c", "cell": {"a": 7.567, "b": 9.918, "c": 12.295, "beta": 126.24}, "sites": [["Ti", "4e", 0.169, 0.1341, 0.1084], ["H", "4e", 0.0562, 0.1459, 0.4121], ["H", "4e", 0.1753, 0.1409, 0.7751], ["H", "4e", 0.1878, 0.7492, 0.8853], ["H", "4e", 0.2626, 0.7482, 0.6109], ["H", "4e", 0.3227, 0.0784, 0.6516], ["C", "4e", 0.0475, 0.1692, 0.4863], ["C", "4e", 0.0838, 0.7245, 0.9048], ["C", "4e", 0.1111, 0.1646, 0.6812], ["C", "4e", 0.1237, 0.7264, 0.026], ["C", "4e", 0.1892, 0.1312, 0.6152], ["O", "2a", 0, 0, 0], ["Cl", "4e", 0.3105, 0.0515, 0.3142], ["Cl", "4e", 0.4531, 0.3755, 0.5965]]}}, "values": {"formation_energy_eV_per_atom": -0.589, "energy_above_hull_meV_per_atom": 128, "cohesive_energy_eV_per_atom": 4.97, "band_gap_eV": 2.45, "gap_is_direct": true, "least_direct_gap_eV": 2.45, "density_g_per_cm3": 1.8, "volume_Å3_per_atom": 13.08, "magnetic_order": "none", "covalent_groups_of_non_metals_per_formula_unit": {"C5H5": 2}, "dimensions_of_bonding": 0, "is_polar": false, "nearest_neighbours_Å": {"H–C": 1.08, "Ti–O": 1.8, "Ti–Cl": 2.25}, "neighbours": {"Ti": "1 O at 1.80 Å, 2 Cl at 2.25 and 2.26 Å and 5 C at 2.33 to 2.38 Å", "H1, H2, H3, H4 and H5": "1 C at 1.08 Å", "C1, C2, C3, C4 and C5": "1 H at 1.08 Å, 2 C at 1.41 to 1.42 Å (C–C–C 108°) and 1 Ti at 2.33 to 2.38 Å", "O": "2 Ti at 1.80 Å (180° apart)", "Cl1 and Cl2": "1 Ti at 2.25 to 2.26 Å"}, "shortest_distances_of_other_pairs_Å": {"Ti–Ti": 3.6}, "lowest_mixture_of_other_formulas": [{"formula": "CH4", "space_group": "I-43m", "share_of_atoms": 0.463, "formation_energy_eV_per_atom": -0.258, "structure_is_from": "the Materials Project"}, {"formula": "C", "share_of_atoms": 0.273}, {"formula": "TiCl3", "space_group": "R-3", "share_of_atoms": 0.111, "formation_energy_eV_per_atom": -1.986, "structure_is_from": "the Materials Project"}, {"formula": "Ti6CCl14", "space_group": "Cmce", "share_of_atoms": 0.097, "formation_energy_eV_per_atom": -1.951, "structure_is_from": "the Materials Project"}, {"formula": "TiO2", "space_group": "Pbcn", "share_of_atoms": 0.056, "formation_energy_eV_per_atom": -3.38, "structure_is_from": "the Materials Project"}], "energy_above_that_mixture_meV_per_atom": 128}, "measured": ["Measured at 294 K: a = 7.567 Å, b = 9.918 Å, c = 12.295 Å and β = 126.24° (Luo et al., Organometallics, 2009; COD 4069232). The relaxed volume is 5.1% smaller. In the measured cell, the relaxed fractional coordinates put every atom but H within 0.24 Å of its measured place, and every H within 0.48 Å. A measured place of H is often rough, above all where it was found with X-rays, which hardly see H and put it too near the atom that it is bonded to."], "notes_on_the_results": {"notes": ["DFT reaches this structure both by itself and after a learned potential has taken the relaxation's first steps. No distortion of lower symmetry was looked for, except any that an order of spins or orbitals brings, so the crystal may be unstable against one.", "Its volume ends 5% smaller than in the measured structure from which it began. The calculation leaves out thermal and zero-point expansion.", "Through its 5 C, 1 O and 2 Cl, Ti shares a corner with 1 Ti.", "The strongest bonds, judged by their lengths, form separate Ti₂H₁₀C₁₀OCl₄ groups, and the shortest contact between those is H–H at 2.32 Å. Between atoms other than H it is C–C at 3.22 Å.", "The formation energy is relative to ω-Ti (lower in r²SCAN+rVV10 than its usual form), H₂ molecules, graphite, O₂ molecules and Cl₂ molecules.", "The TiO₂ in the mixture lies 9 meV per atom below its usual form, which is in space group P4_2/mnm (COD 9001681).", "No moments survive from a start with parallel spins.", "The band gap is direct, at the zone-boundary point k = (0, 0.5, 0.5). The conduction bands are as low at the zone-boundary point k = (0, 0.5, 0), to within 0.01 eV. Here k is in the reciprocal axes of the conventional cell."]}, "run_times": {"relaxation_and_ground_state": ["The learned potential PET-MAD, first guess at the structure, which DFT may not use (54 atoms): 24 s on 4 vCPUs (AMD EPYC).", "r²SCAN+rVV10 single point, 2 runs (54 atoms, 16 k-points, spin-polarised): 12 to 14 s each on 16 vCPUs (AMD EPYC).", "r²SCAN+rVV10 relaxation, 4 runs (54 atoms): from 20 s (16 k-points, 10 steps) to 45 s (60 k-points, 2 steps) on 16 vCPUs, summing to 2.3 min.", "r²SCAN+rVV10 single point with band energies, 2 runs (54 atoms, 16 k-points): 13 s (bands at 30 k-points) and 32 s (bands at 61 k-points) on 16 vCPUs (Intel Xeon).", "Together these used 57 vCPU-minutes."]}}